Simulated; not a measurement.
{"formula": "Ra2YbBiO6", "space_group": "Fm-3m", "property": "orbital make-up of the electronic states", "method": {"name": "r²SCAN, with Löwdin's projections of the states", "program": "our DFT code", "known_error": "In our tests on 61 crystals, our DFT code and VASP agreed within 0.05 eV on a centre and 1 point on a share nine times in ten, but another choice of orbitals often changes a share by 10 to 60% of itself, and typically moves a centre by 0.1 eV, or by 0.3 for an early metal's d and 0.7 for a metal's p."}, "notes": ["Our DFT code projects the states on free atoms' orbitals, made orthogonal by Löwdin's method, and our own script averages over energy, so counts and shares are approximate.", "The values leave out spin–orbit coupling.", "The remaining notes are on the crystal's structure and ground state.", "Nearly all the compounds of Ra from which the hull is built are copies of like elements' compounds, so a missing competing phase is likelier than usual.", "r²SCAN binds trivalent Yb too weakly, by about 0.6 eV for each Yb atom beyond its usual error, and divalent YbCl₂ by 0.4, in our tests against measurement. It also puts Yb's filled 4f levels too high, which narrows the gap of a compound of divalent Yb or closes it.", "Beside the open 4f shell of trivalent Ce, Eu or Yb, the gap in r²SCAN usually opens at the 4f levels, and was 4 to 8 times too narrow in our tests on five oxides.", "With spin–orbit coupling a gap in r²SCAN is usually too narrow, so it needn't be nearer the real one than the gap without.", "r²SCAN can choose the wrong magnetic order, or give one to a crystal that really has none."], "caution": "The crystal's structure or ground state is in some doubt; see the notes after the results.", "values": {"filled_shells": null, "shares_of_the_band_edges_percent": null}, "structure": {"cell": {"a": 8.632}, "sites": [["Ra", "8c", 0.25, 0.25, 0.25], ["Yb", "4a", 0, 0, 0], ["Bi", "4b", 0.5, 0.5, 0.5], ["O", "24e", 0.2554, 0, 0]], "relaxed_in": "r²SCAN", "starting_structure": "a guess, made by putting other elements into another crystal's structure, with its cell estimated from like compounds, by learned potentials and a fit to DFT's volumes"}, "ground_state": {"method": "r²SCAN", "program": "our DFT code", "energy_above_hull_meV_per_atom": 0, "magnetic_order": "antiferromagnetic", "kind_of_order_is_decided_in_this_method": false}, "notes_on_the_results": {"notes": ["A run for this analysis departs from the ground state's: the gap between the same k-points is 0.96 eV in place of 0.75. So one of the two isn't converged, or they are in different states. For that reason its figures, which follow, don't count as the crystal's values. Filled states per atom, of the shells that this analysis covers, with their centre, and in brackets their mean energies around the 10% and the 90% mark: Yb 5d, 1.4 electrons at −2.88 eV (−8.13 to −1.66); Yb 4f, 13.0 electrons at −1.32 eV (−2.33 to −0.27); Bi 6s, 1.0 electrons at −8.76 eV (−8.97 to −8.62); Bi 6p, 1.2 electrons at −4.08 eV (−5.03 to −3.14); O 2p, 5.1 electrons at −1.85 eV (−4.48 to −0.70). Energies are from the valence-band top, and states are counted down to −12 eV, or −17 for Bi 6s. A shell may have gaps between its marks, and a little weight in a distant band can pull either one far out. The d shell of Yb is wide enough to take in part of its neighbours' states, so its count can be too high.", "A run for this analysis departs from the ground state's: the gap between the same k-points is 0.96 eV in place of 0.75. So one of the two isn't converged, or they are in different states. For that reason its figures, which follow, don't count as the crystal's values. States within 0.3 eV of the valence-band top: 74% Yb 4f and 23% O 2p. The highest filled state itself is 61% Yb 4f and 38% O 2p. States within 0.3 eV of the conduction-band bottom: 89% Yb 4f and 9% O 2p. The lowest empty state itself is 91% Yb 4f and 7% O 2p. The analysis covers only Ra 6d, Yb 5d, Yb 4f, Bi 6s, Bi 6p and O 2p, so any other shell, such as the s of Ra and Yb, counts among the other orbitals, however large its part.", "The remaining notes are on the crystal's structure and ground state.", "The crystal's relaxation began in space group R-3 with 10 atoms in the primitive cell, and ended within 0.03 Å of the higher symmetry of space group Fm-3m.", "The magnetic order is undecided, since the lowest states are too close to rank with confidence.", "The gap depends on the order: in r²SCAN and on the same k-points, another state, with a net moment of 1.0 μB per formula unit, has a gap that is 0.13 eV narrower."]}, "run_times": {"this_property": ["Our DFT code, r²SCAN single point with density of states, 4 runs (20 atoms, 726-point k-mesh for the density of states, spin-polarised): from 4.3 min (108 k-points) to 14 min (360 k-points) on 16 vCPUs (Intel Xeon), summing to 39 min.", "Of these, the runs added for the analysis of the shells (methods run: r²SCAN) used 4.7 vCPU-hours.", "Of these, the runs added for the analysis of the band edges (methods run: r²SCAN) used 5.6 vCPU-hours.", "A calculation may also rest on runs that weren't added for it."]}}